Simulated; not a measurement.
{"formula": "MgNiF6", "space_group": "R-3m", "property": "effective masses", "method": {"name": "r²SCAN+U+rVV10 without spin–orbit coupling or phonons, as the bare bands' conductivity masses, averaged over each edge's carriers at 300 K", "program": "The DFT code and BoltzTraP2 26.3.1"}, "notes": ["A carrier's mass is the harmonic mean over directions.", "The distance to the next band is the least at one k-point, among the states within 0.1 eV of the edge.", "A density-of-states mass gives the effective density of states at 300 K, and can lie under the conductivity mass where a band isn't parabolic.", "Coordinates of k are in the reciprocal axes of the conventional cell.", "The remaining notes are on the crystal's structure and ground state.", "In a compound of low-spin Fe, Co or Ni without moments, the gap in r²SCAN+U+rVV10 can be too wide as well as too narrow."], "caution": "Some of these results are doubtful; see the notes after them.", "structure": {"cell": {"a": 8.431, "c": 5.238}, "sites": [["Mg", "3a", 0, 0, 0], ["Ni", "3b", 0, 0, 0.5], ["F", "18h", 0.0944, 0.9056, 0.7141]], "relaxed_in": "r²SCAN+U+rVV10 (U = 2.4 eV on Ni)", "starting_structure": "a guess, made by putting other elements into another crystal's structure, and relaxing or resizing it with learned potentials"}, "values": {"electron_mass_mₑ": 2.0, "electron_masses_by_direction_mₑ": {"in the ab plane": 2.1, "along c": 1.8}, "electron_density_of_states_mass_mₑ": 5.7, "effective_density_of_conduction_states_at_300_K_per_cm3": 3.4e+20, "conduction_bottom_at": "zone-boundary point k = (0, 1, 0.5)", "distance_to_the_next_conduction_band_eV": 0.0, "hole_mass_mₑ": 9.9, "hole_masses_by_direction_mₑ": {"in the ab plane": 9.2, "along c": 11}, "hole_density_of_states_mass_mₑ": 8.3, "effective_density_of_valence_states_at_300_K_per_cm3": 6e+20, "valence_top_at": "Γ", "distance_to_the_next_valence_band_eV": 0.13}, "ground_state": {"method": "r²SCAN+U+rVV10", "program": "dft", "energy_above_hull_meV_per_atom": 149, "magnetic_order": "none"}, "notes_on_the_results": {"notes": ["Two bands meet at the conduction bottom, to within 5 meV.", "The remaining notes are on the crystal's structure and ground state.", "The crystal lies 149 meV per atom above another structure of this formula, one from the Materials Project in space group R-3."], "on_the_method": {"known_error": "We have no test on bands as narrow as its holes', whose masses depend strongly on the functional and the U, and whose real carriers often hop as small polarons."}}, "run_times": {"this_property": ["r²SCAN+U+rVV10 single point with band energies, 2 runs (8 atoms, 7×7×7 k-mesh): 14 s (bands at 32 k-points) and 21 s (bands at 65 k-points) on 4 vCPUs (Intel Xeon).", "r²SCAN+U+rVV10 single point with band energies, 4 runs (8 atoms, 7×7×7 k-mesh): from 4 s (bands at 285 k-points) to 7 s (bands at 320 k-points) on 16 vCPUs, summing to 23 s.", "BoltzTraP2, band interpolation and Boltzmann transport (8 atoms, 7 bands, 595 irreducible k-points): 33 s on 4 vCPUs (AMD EPYC).", "Together these used 11 vCPU-minutes."]}}